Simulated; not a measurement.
{"formula": "Rb2NaPbBr5", "space_group": "Cmc2_1", "property": "electric field gradients and quadrupole couplings", "method": {"name": "r²SCAN+rVV10", "program": "dft", "known_error": "In our tests on 74 crystals, 83 quadrupole couplings of various elements lay typically 10% from the measured ones, and within 25% four times in five, though small ones can be far off."}, "notes": ["The gradients are for atoms at rest. Vzz is the tensor's principal value of largest size. A coupling is the size of eQVzz/h, for the isotope's tabulated quadrupole moment Q (Stone, IAEA, INDC(NDS)-0833, 2021). A site's number counts its element's sites in the structure's order.", "Spin–orbit coupling is left out, which can move the gradients at and beside Pb. In our tests it moved some heavy elements' by next to nothing, and Bi's in Bi₂Se₃ by over half.", "We haven't compared a gradient at Pb with measurement, so the known error doesn't cover it.", "The remaining notes are on the crystal's structure and ground state.", "Without spin–orbit coupling, the gap in r²SCAN+rVV10 of a halide of Tl or Pb is typically about 10% too narrow.", "With spin–orbit coupling a gap in r²SCAN+rVV10 is usually too narrow, so it needn't be nearer the real one than the gap without."], "caution": "Some of these results are doubtful; see the notes after them.", "values": {"sites": {"Rb1": {"Vzz_1e21_V_per_m2": -2.99, "asymmetry": 0.99, "isotope": "87Rb", "quadrupole_coupling_size_MHz": 9.64, "highest_NQR_line_MHz": 5.54}, "Rb2": {"Vzz_1e21_V_per_m2": 1.78, "asymmetry": 0.39, "isotope": "87Rb", "quadrupole_coupling_size_MHz": 5.76, "highest_NQR_line_MHz": 2.95}, "Na": {"Vzz_1e21_V_per_m2": 0.97, "asymmetry": 0.73, "isotope": "23Na", "quadrupole_coupling_size_MHz": 2.44, "highest_NQR_line_MHz": 1.33}, "Pb": {"Vzz_1e21_V_per_m2": -8.44, "asymmetry": 0.86}, "Br1": {"Vzz_1e21_V_per_m2": 12.3, "asymmetry": 0.06, "Vzz_axis": "towards a neighbouring Pb", "isotope": "79Br", "quadrupole_coupling_size_MHz": 92.1, "highest_NQR_line_MHz": 46.1}, "Br2": {"Vzz_1e21_V_per_m2": -13.0, "asymmetry": 0.48, "Vzz_axis": "along b (towards a neighbouring Rb)", "isotope": "79Br", "quadrupole_coupling_size_MHz": 97.0, "highest_NQR_line_MHz": 50.3}, "Br3": {"Vzz_1e21_V_per_m2": -9.91, "asymmetry": 0.53, "Vzz_axis": "at 88° to its shortest bond (to Pb)", "isotope": "79Br", "quadrupole_coupling_size_MHz": 74.0, "highest_NQR_line_MHz": 38.7}, "Br4": {"Vzz_1e21_V_per_m2": 10.2, "asymmetry": 0.13, "Vzz_axis": "along b (along its bonds to Na and Pb)", "isotope": "79Br", "quadrupole_coupling_size_MHz": 76.0, "highest_NQR_line_MHz": 38.1}, "Br5": {"Vzz_1e21_V_per_m2": 1.3, "asymmetry": 0.99, "isotope": "79Br", "quadrupole_coupling_size_MHz": 9.72, "highest_NQR_line_MHz": 5.59}}}, "structure": {"cell": {"a": 4.575, "b": 19.364, "c": 13.978}, "sites": [["Rb", "4a", 0, 0.1041, 0], ["Rb", "4a", 0, 0.1314, 0.3857], ["Na", "4a", 0, 0.4771, 0.2261], ["Pb", "4a", 0, 0.2127, 0.6767], ["Br", "4a", 0, 0.064, 0.6307], ["Br", "4a", 0, 0.2786, 0.0313], ["Br", "4a", 0, 0.3106, 0.32], ["Br", "4a", 0, 0.3706, 0.6883], ["Br", "4a", 0, 0.4941, 0.9174]], "relaxed_in": "r²SCAN+rVV10", "starting_structure": "a calculated one from the Alexandria database"}, "ground_state": {"method": "r²SCAN+rVV10", "program": "dft", "energy_above_hull_meV_per_atom": 28, "magnetic_order": "none"}, "notes_on_the_results": {"notes": ["By Löwdin's projections, Br1's p orbital along the axis of Vzz holds 1.77 electrons, and the two across it 1.92 each on average; Br2's p orbital along the axis of Vzz holds 1.94 electrons, and the two across it 1.80 each on average; Br4's p orbital along the axis of Vzz holds 1.80 electrons, and the two across it 1.93 each on average. These counts move charge from anions to cations, so they compare only between sites with like neighbours, and to about 0.03 electron. In our tests an imbalance of under 0.2 electron followed the gradient poorly.", "Where the asymmetry is near 1, Vzz's sign and axis say little.", "The remaining notes are on the crystal's structure and ground state.", "The crystal's relaxation moved far from the starting structure."]}, "run_times": {"this_property": ["r²SCAN+rVV10 single point with electric field gradients (18 atoms, 80 k-points): 19 s on 16 vCPUs (Intel Xeon).", "r²SCAN+rVV10 single point (18 atoms, 80 k-points): 30 s on 16 vCPUs (Intel Xeon).", "Together these used 13 vCPU-minutes."]}}